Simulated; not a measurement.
{"formula": "YRhIrIn", "space_group": "F-43m", "property": "orbital make-up of the electronic states", "method": {"name": "r²SCAN, with Löwdin's projections of the states", "program": "our DFT code", "known_error": "In our tests on 61 crystals, our DFT code and VASP agreed within 0.05 eV on a centre and 1 point on a share nine times in ten, but another choice of orbitals often changes a share by 10 to 60% of itself, and typically moves a centre by 0.1 eV, or by 0.3 for an early metal's d and 0.7 for a metal's p."}, "notes": ["Our DFT code projects the states on free atoms' orbitals, made orthogonal by Löwdin's method, and our own script averages over energy, so counts and shares are approximate.", "A shell's centre is the mean energy of the middle 80% of its filled states, over all its element's atoms, and its marks are the means around their 10% and 90% points. Its count includes its share of the bonds, so a formally empty shell has one too.", "Energies are from the Fermi level, and states are counted down to −12 eV, or −17 for Y 4d, In 5s and In 5p. A shell may have gaps between its marks, so its centre is a mean and needn't be a level. Weight in a distant band can pull a mark far out, and the centre too.", "Densities of states are of both spins, and are converged to about 5%, except beside narrow peaks and in dips. Those at the Fermi level are averaged over about 0.1 eV, so beside a steep edge they take in its tail.", "The rest of the states lies in shells that aren't named, such as most elements' outer s, or in no orbital, as between the atoms. Most metals' empty p shells aren't projected on, so their neighbours' counts and shares take in part of that weight.", "The d shell of Y is wide enough to take in part of the neighbours' states, so its weight in the filled states and at the Fermi level can be too high.", "These states are calculated without spin–orbit coupling, which would split In 5p and Ir 5d."], "structure": {"cell": {"a": 6.614}, "sites": [["Y", "4a", 0, 0, 0], ["Rh", "4c", 0.25, 0.25, 0.25], ["Ir", "4d", 0.75, 0.75, 0.75], ["In", "4b", 0.5, 0.5, 0.5]], "relaxed_in": "r²SCAN", "starting_structure": "a calculated one from the Alexandria database"}, "values": {"filled_shells": {"Y 4d": {"electrons_per_atom": 2.2, "centre_eV": -3.07, "lower_mark_eV": -6.0, "upper_mark_eV": -0.9}, "Rh 4d": {"electrons_per_atom": 8.4, "centre_eV": -2.46, "lower_mark_eV": -4.0, "upper_mark_eV": -1.4}, "Ir 5d": {"electrons_per_atom": 8.1, "centre_eV": -2.59, "lower_mark_eV": -4.1, "upper_mark_eV": -1.4}, "In 5s": {"electrons_per_atom": 1.1, "centre_eV": -6.59, "lower_mark_eV": -7.9, "upper_mark_eV": -1.9}, "In 5p": {"electrons_per_atom": 2.1, "centre_eV": -3.5, "lower_mark_eV": -5.2, "upper_mark_eV": -1.0}}, "states_at_the_fermi_level_per_eV_per_atom": 0.25, "mean_states_per_eV_per_atom_in_ranges_from_the_fermi_level": {"−1.5 to 0 eV": 0.5, "−0.3 to 0 eV": 0.12, "0 to 0.3 eV": 0.63, "0 to 1.5 eV": 0.52}, "shares_at_the_fermi_level_percent": {"Rh 4d": 40, "Ir 5d": 17, "In 5p": 17, "Y 4d": 14, "In 5s": 1, "the rest": 12}, "states_at_the_fermi_level_per_eV_per_atom_of_its_element": {"Y 4d": 0.14, "Rh 4d": 0.39, "Ir 5d": 0.17, "In 5s": 0.009, "In 5p": 0.16}}, "ground_state": {"method": "r²SCAN", "program": "our DFT code", "energy_above_hull_meV_per_atom": 90, "magnetic_order": "none"}, "notes_on_the_results": {"notes": ["Within 1.5 eV of the Fermi level the density of states, per eV and atom and averaged over about 0.1 eV, is highest (1.10) at the lower end of that range. Within 1.5 eV of the Fermi level it is lowest (0.097) at −0.15 eV."]}, "run_times": {"this_property": ["Our DFT code, r²SCAN single point with density of states (4 atoms, 9×9×9 k-mesh, 17×17×17 k-mesh for the density of states): 22 s on 4 vCPUs (AMD EPYC)."]}}